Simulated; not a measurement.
{"formula": "Cu2CdO4", "space_group": "I4_1/a", "property": "refractive index and optical absorption", "method": {"name": "r²SCAN by independent particles, moved to HSE06's gap, without excitons, local fields, phonons or spin–orbit coupling", "program": "dft", "known_error": "In our test on pyrite, in which so large a shift was set by d levels, this method put the edge of absorption over 1 eV too high."}, "notes": ["The onsets share the error of HSE06's gap. In our one test on a compound with trivalent Cu, Ag or Au, the mixed-valent AgO, HSE06's gap was a few tenths of an eV narrower than the measured one, though it often overstates other metals' gaps between d levels.", "The remaining notes are on the crystal's structure and ground state.", "The gap of an oxide of Zn, Cd, In or tetravalent Sn in r²SCAN is often half the real one."], "caution": "Some of these results are doubtful; see the notes after them.", "structure": {"origin_choice": 2, "cell": {"a": 5.648, "c": 9.358}, "sites": [["Cu", "8c", 0, 0, 0], ["Cd", "4b", 0, 0.25, 0.625], ["O", "16f", 0.1424, 0.0284, 0.8252]], "relaxed_in": "r²SCAN", "starting_structure": "a calculated one from the Materials Project"}, "values": {"refractive_index_at_long_wavelengths": 2.79, "electronic_permittivity": 7.77, "refractive_index_at_589_nm": 3.48, "refractive_index_at_589_nm_by_polarisation": {"across c": 3.15, "along c": 4.06}, "birefringence_at_long_wavelengths": 0.594, "birefringence_at_589_nm": 0.909, "abbe_number": null, "onset_of_direct_absorption_at_1_per_μm_eV": 2.08, "onset_above_band_gap_eV": 0.32, "onset_of_direct_absorption_at_10_per_μm_eV": 2.59, "direct_absorption_at_589_nm_per_μm": 1.9, "efficiency_of_an_ideal_solar_cell_0.5_μm_thick_by_direct_absorption_percent": 20.1}, "ground_state": {"method": "r²SCAN", "program": "dft", "energy_above_hull_meV_per_atom": 0, "magnetic_order": "none"}, "notes_on_the_results": {"notes": ["The shift to HSE06's gap, of 1.15 eV, is probably set by d or f levels. It would then be false for the other transitions, and this spectrum far from the real one.", "Every transition is moved up by 1.15 eV, which makes the least direct gap 1.76 eV, as in HSE06. That is also its band gap.", "The transition across r²SCAN's least direct gap, at Γ, is forbidden or nearly so: its Kane energy 2|p|²/m is under 0.01 eV. The first transition at that point whose mean Kane energy is 1 eV or more lies 2.08 eV higher.", "Direct absorption that is under 1 per μm, but can still matter in a thick piece, begins at the least direct gap of 1.76 eV.", "Up to 9 eV, the mean ε₂, smoothed, has peaks of 18 at 3.9 eV and 2.9 at 6.6 eV.", "Light of 589 nm lies above the direct gap, so the index there is the real part of a complex one, which we haven't tested and which can change fast with the wavelength. The mean index rises by 0.2571 from 656 to 486 nm, for an Abbe number of 9.7, which doesn't count, since the crystal absorbs at or near those wavelengths.", "Sunlight (AM1.5G) offers 20.8 mA/cm² above the band gap of 1.76 eV, of which a film 500 nm thick on a mirror, with no reflection at its front, absorbs 15.0. With only the radiative loss of a perfect absorber with that gap, a film's efficiency would be 20.1%. That is as uncertain as the absorption near the edge.", "The shift exceeds the gap that it corrects, so the strength of the absorption near the edge is uncertain.", "If this gap lies between the filled and the empty d levels of Cu, HSE06 may overstate it, since in pyrite it sets such levels over 1 eV farther apart than GW does (Zhang and Jiang, 2021, Front. Chem. 9, 747972). The onsets would then be too high, and the index too low.", "In hindsight, the test on AgO probably shows no error of HSE06's."]}, "run_times": {"this_property": ["HSE06 single point with band energies (14 atoms, 5×5×5 k-mesh, bands at 1 k-point): 57 s on 16 vCPUs (AMD EPYC).", "r²SCAN single point with independent-particle optics, 2 runs (14 atoms, 245 k-points): 11 s (1 k-point for the optics, 18 empty bands) and 5.1 min (36 empty bands) on 4 vCPUs (AMD EPYC).", "Together these used 36 vCPU-minutes."]}}